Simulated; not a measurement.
{"subject": "Diffusion of one Cu adatom at a close-packed step of Nb(110)", "series": ["Adatoms at a close-packed step of Nb(110), in which the adatom changes", "Cu adatoms at a close-packed step of metals' bcc (110) faces, in which the substrate's metal changes"], "substrate": "The cell has Nb₈₀ and one adatom, in 11.33 × 12.24 Å at 90°, and is 25.0 Å high. It was cut from the bcc crystal (a = 3.271 Å in PBEsol), with close-packed rows along x, and its lowest 40 atoms are held. The slab is the vicinal (5 4 1) face, whose straight steps have no kinks and lie only four or five rows apart. The clean slab was relaxed in each semilocal method, also from one random shake, which found nothing lower by over 0.02 eV. No other reconstruction was tried, whatever the real face does.", "method": {"PBEsol": "Plane-wave PAW in the DFT code, with a cutoff of 420 eV (the middle of a smooth one), 3 × 3 k-points centred on Γ, Gaussian smearing of 0.15 eV extrapolated to zero, and a dipole correction. Sites and saddles were run without spin, unless a test of each found a lower magnetic state. Each site and saddle is converged to 0.03 eV/Å on DFT's own forces, and each saddle's DFT curvature along its path is negative or nearly zero, unless a doubt says otherwise. Forces had an SCF tolerance of 1e-6 eV an atom, which is looser than the default. Each energy had the default, and the program's search for lower electronic states. In a magnetic slab that search keeps the order of the slab's moments.", "r²SCAN+rVV10": "Converged in the same way at its own lattice constant (+0.7%), with a cutoff of 450 eV. Its points began at PBEsol's, and it had no search of its own for other sites or paths.", "RPBE": "Converged in the same way at its own lattice constant (+1.8%), with a cutoff of 420 eV. Its points began at PBEsol's, and it had no search of its own for other sites or paths.", "search": "The learned potential PET-MAD-S v1.6.0, corrected to this case's 34 PBEsol points, proposed the structures. From 26 unlike places it found 4 sites and traced 5 paths between sites, and 2 exchanges with one surface atom, of which DFT followed the lowest if it came within about 0.6 eV of the hops. Every energy here is DFT's, but which sites a saddle joins, and the stability of each point in other directions, rest on that corrected potential.", "left_out": "The energies have no zero-point or thermal part, and no spin–orbit coupling. The cell is neutral, and the surface has no defects but those named."}, "known_errors": ["Against 5 measured barriers along steps, r²SCAN+rVV10's median error is 35% (0.27 eV), and against 10 measured Ehrlich–Schwoebel barriers it is 0.15 eV (120% of their mean size), with 0.68 eV the worst. PBEsol's are 39% and 136%, and RPBE's 30% and 98%. Always guessing the median measured value would err by 18% and 0.05 eV (44%), so both miss our marks. It was noticed afterwards that one measured descent probably counts from a trap at the step's brink. Counted so, r²SCAN+rVV10's median error falls to 0.10 eV (85%), which still misses. Real steps have kinks, at which descent can be easier. On flat faces, mostly of metals, r²SCAN+rVV10's barriers have a median error of 26% against 87 measurements, which misses our mark of 20%.", "Against 26 measured adsorption energies of metal atoms, nearly all on metals, r²SCAN+rVV10's median error is 26% (0.53 eV; always guessing the measured median gives 15%), and it binds too strongly in 21. That misses our mark of 10%.", "A harder search from other starts, begun on another potential, was made for 7 random cases of this sort (1 slower one had not ended, and may do worse). It changed none of 27 barriers by over 0.03 eV, and 1 more had a value in only one of the searches. Rearranged structures are only met by chance, and it met one over 0.1 eV below the usual search's lowest in none of those cases.", "In 4 random cases at steps, one more layer with a finer k-mesh and more vacuum changed barriers by a mean of 0.02 eV (4% of their mean size) and at most 0.05 eV, and adsorption energies by a mean of 0.01 eV (1% or less of their mean size) and at most 0.01 eV. It changed one case's Ehrlich–Schwoebel barriers by more, from +0.09 to -0.06 eV by a hop, and from -0.07 to -0.16 by exchange. Wider terraces weren't tried. "], "meanings": "An adsorption energy is from the clean slab and the free atom, and is negative where the atom binds. The terrace's hop runs along the step, between the first and second rows behind the edge's own. A barrier for descending counts from the lowest site at the brink, or from the terrace's if the brink has none. An Ehrlich–Schwoebel barrier is the descent's saddle less that of the terrace's hop. In an exchange the adatom takes the place of an atom of the edge, and pushes it out to the step's foot. Exchange on the terrace and along the foot isn't covered, though on some (100) faces it is the terrace's easier move.", "doubts": ["Some of these results are doubtful; see the notes after them."], "energies_eV": {"barrier for hopping on the terrace": {"PBEsol": 0.298, "r²SCAN+rVV10": 0.287, "RPBE": 0.251}, "barrier for hopping along the step's foot": {"PBEsol": 0.347, "r²SCAN+rVV10": 0.343, "RPBE": 0.291}, "barrier for descending by a hop": {"PBEsol": 0.639, "r²SCAN+rVV10": 0.649, "RPBE": 0.482}, "Ehrlich–Schwoebel barrier, by a hop": {"PBEsol": 0.454, "r²SCAN+rVV10": 0.514, "RPBE": 0.333}, "barrier for descending by exchange": {"PBEsol": 0.799, "r²SCAN+rVV10": 0.708, "RPBE": 0.862}, "Ehrlich–Schwoebel barrier, by exchange": {"PBEsol": 0.614, "r²SCAN+rVV10": 0.574, "RPBE": 0.712}, "energy at the step's foot, from the terrace": {"PBEsol": -0.514, "r²SCAN+rVV10": -0.495, "RPBE": -0.372}, "adsorption energy at the step's foot": {"PBEsol": -4.233, "r²SCAN+rVV10": -4.265, "RPBE": -3.359}}, "agreement_between_methods": ["The barrier for hopping along the step's foot spans 0.056 eV among these 3 methods, or 17% of their mean size.", "The adsorption energy at the step's foot spans 0.906 eV among these 3 methods, or 23% of their mean size.", "Of descent by a hop and descent by exchange, descent by a hop is lower in PBEsol, r²SCAN+rVV10 and RPBE.", "They agree on the sign of each energy that more than one of them gives."], "rates_per_second": {"about": "At 25, 100, 250 and 400 °C, for crossing one copy of that saddle from the site that its barrier counts from, by transition-state theory with no tunnelling or recrossing. Every method takes PBEsol's prefactors, which treat the adatom alone, on a held slab, as a quantum harmonic oscillator. The prefactors haven't been checked against measurements, and an error of 0.1 eV in a barrier changes a rate 49-fold at 25 °C and 5.6-fold at 400 °C.", "hopping on the terrace": {"prefactor": "1.3e12, 1.3e12, 1.3e12, 1.3e12 (from vibrations of 1.2, 3.4 and 5.1 THz at the site, and 3.2 and 5.3 THz across the saddle)", "PBEsol": "1.2e7, 1.2e8, 1.7e9, 7.5e9", "r²SCAN+rVV10": "1.8e7, 1.7e8, 2.2e9, 9.1e9", "RPBE": "7.3e7, 5.2e8, 4.9e9, 1.7e10", "fastest_over_slowest": "6.2, 4.3, 2.8, 2.2"}, "hopping along the step's foot": {"prefactor": "2.5e12, 2.5e12, 2.5e12, 2.5e12 (from vibrations of 2.4, 3.3 and 5.1 THz at the site, and 3.2 and 5.2 THz across the saddle)", "PBEsol": "3.4e6, 5.1e7, 1.1e9, 6.3e9", "r²SCAN+rVV10": "4.0e6, 5.8e7, 1.2e9, 6.7e9", "RPBE": "3.0e7, 2.9e8, 3.9e9, 1.6e10", "fastest_over_slowest": "8.8, 5.7, 3.5, 2.6"}, "descending by a hop": {"prefactor": "1.6e12, 1.6e12, 1.6e12, 1.6e12 (from vibrations of 1.4, 3.3 and 5.1 THz at the site, and 2.8 and 5.0 THz across the saddle)", "PBEsol": "2.6e1, 3.8e3, 1.1e6, 2.7e7", "r²SCAN+rVV10": "1.8e1, 2.8e3, 9.1e5, 2.3e7", "RPBE": "1.2e4, 5.1e5, 3.7e7, 4.0e8", "fastest_over_slowest": "6.7e2, 1.8e2, 41, 18"}, "descending by exchange": {"prefactor": "1.3e12, 1.3e12, 1.3e12, 1.3e12 (assumed to be that for hopping on the terrace, so these rates may be tenfold off or more)", "PBEsol": "4.0e-2, 2.1e1, 2.6e4, 1.3e6", "r²SCAN+rVV10": "1.4e0, 3.5e2, 1.9e5, 6.4e6", "RPBE": "3.4e-3, 2.9e0, 6.3e3, 4.5e5", "fastest_over_slowest": "4.0e2, 1.2e2, 30, 14"}}, "sites_and_saddles_in_PBEsol": {"terrace site": {"nearest_neighbours_A": "1 Nb at 2.55, 1 Nb at 2.56, 1 Nb at 2.89, 1 Nb at 2.98", "distance_beyond_the_edge's_row_A": -3.88, "height_over_the_edge's_row_A": 2.01, "most_displaced_atom_of_the_slab": "Nb, by 0.06 Å", "adatom's_Bader_charge_e": -0.42, "adatom's_Hirshfeld_moment_muB": 0.0, "change_in_the_work_function_eV": -0.09, "atoms_around_the_adatom_A": "Cu 0.00 0.00 0.00; Nb 1.04 0.96 -2.12; Nb -0.95 -1.74 -1.62; Nb -1.80 0.91 -2.07; Nb 1.88 -1.67 -1.59; Nb 0.03 -0.80 -4.06"}, "saddle on the terrace": {"energy_over_the_terrace_site_eV": 0.298, "nearest_neighbours_A": "1 Nb at 2.51, 1 Nb at 2.52", "distance_beyond_the_edge's_row_A": -3.84, "height_over_the_edge's_row_A": 2.09, "most_displaced_atom_of_the_slab": "Nb, by 0.11 Å", "adatom's_Bader_charge_e": -0.4, "adatom's_Hirshfeld_moment_muB": 0.0, "change_in_the_work_function_eV": -0.11, "adatom's_rough_share_of_the_motion_along_the_path": 0.97, "atoms_around_the_adatom_A": "Cu 0.00 0.00 0.00; Nb -0.48 1.01 -2.25; Nb 0.50 -1.74 -1.75; Nb -2.30 -1.64 -1.65; Nb 2.33 0.93 -2.12; Nb -3.29 0.96 -2.19; Nb 3.31 -1.70 -1.70"}, "site at the brink": {"energy_over_the_terrace_site_eV": 0.113, "nearest_neighbours_A": "2 Nb at 2.55, 2 Nb at 2.92", "distance_beyond_the_edge's_row_A": -1.18, "height_over_the_edge's_row_A": 1.99, "most_displaced_atom_of_the_slab": "Nb, by 0.10 Å", "adatom's_Bader_charge_e": -0.43, "adatom's_Hirshfeld_moment_muB": 0.0, "change_in_the_work_function_eV": -0.03, "atoms_around_the_adatom_A": "Cu 0.00 0.00 0.00; Nb -0.93 -1.60 -1.75; Nb 1.00 1.01 -2.12; Nb 1.89 -1.48 -1.66; Nb -1.83 0.96 -2.06; Nb 0.03 -0.79 -4.08"}, "saddle of the descent by a hop": {"energy_over_the_terrace_site_eV": 0.752, "nearest_neighbours_A": "1 Nb at 2.55, 1 Nb at 2.57", "distance_beyond_the_edge's_row_A": 1.09, "height_over_the_edge's_row_A": 1.87, "most_displaced_atom_of_the_slab": "Nb, by 0.05 Å", "adatom's_Bader_charge_e": -0.35, "adatom's_Hirshfeld_moment_muB": 0.0, "change_in_the_work_function_eV": -0.02, "adatom's_rough_share_of_the_motion_along_the_path": 0.97, "atoms_around_the_adatom_A": "Cu 0.00 0.00 0.00; Nb 1.43 0.70 -2.00; Nb -1.41 0.72 -2.02; Nb 0.47 -1.17 -3.75; Nb 0.46 3.21 -2.41; Nb -2.37 -1.18 -3.79; Nb -0.47 1.46 -4.39"}, "saddle of the descent by exchange": {"energy_over_the_terrace_site_eV": 0.912, "nearest_neighbours_A": "1 Nb at 2.48, 1 Nb at 2.56, 1 Nb at 2.65, 1 Nb at 2.85, 1 Nb at 2.89", "distance_beyond_the_edge's_row_A": -0.66, "height_over_the_edge's_row_A": 0.79, "most_displaced_atom_of_the_slab": "Nb, by 1.65 Å, with its neighbours 1 Nb at 2.42, 1 Cu at 2.48, 1 Nb at 2.58 Å", "adatom's_Bader_charge_e": -0.67, "adatom's_Hirshfeld_moment_muB": 0.0, "change_in_the_work_function_eV": 0.03, "adatom's_rough_share_of_the_motion_along_the_path": 0.48, "atoms_around_the_adatom_A": "Cu 0.00 0.00 0.00; Nb 0.08 -2.42 -0.54; Nb -1.32 1.89 -1.11; Nb 1.68 1.76 -1.05; Nb 2.66 -0.82 -0.61; Nb 0.68 -0.12 -2.81; Nb -2.93 -0.74 -0.72; Nb -2.15 -0.02 -3.03; Nb -1.26 -2.77 -2.53; Nb 1.75 -2.73 -2.47"}, "site at the step's foot": {"energy_over_the_terrace_site_eV": -0.514, "nearest_neighbours_A": "1 Nb at 2.48, 1 Nb at 2.72, 1 Nb at 2.75, 1 Nb at 2.83", "distance_beyond_the_edge's_row_A": 2.6, "height_over_the_edge's_row_A": -0.15, "most_displaced_atom_of_the_slab": "Nb, by 0.10 Å", "adatom's_Bader_charge_e": -0.53, "adatom's_Hirshfeld_moment_muB": 0.0, "change_in_the_work_function_eV": 0.02, "atoms_around_the_adatom_A": "Cu 0.00 0.00 0.00; Nb 1.04 0.70 -2.14; Nb -0.84 -2.02 -1.62; Nb -0.89 2.58 -0.29; Nb -1.84 0.67 -2.03; Nb 1.88 2.50 -0.32; Nb 1.97 -1.95 -1.59"}, "saddle along the step's foot": {"energy_over_the_terrace_site_eV": -0.167, "nearest_neighbours_A": "1 Nb at 2.46, 1 Nb at 2.68, 1 Nb at 2.75", "distance_beyond_the_edge's_row_A": 2.68, "height_over_the_edge's_row_A": -0.06, "most_displaced_atom_of_the_slab": "Nb, by 0.10 Å", "adatom's_Bader_charge_e": -0.48, "adatom's_Hirshfeld_moment_muB": 0.0, "change_in_the_work_function_eV": 0.01, "adatom's_rough_share_of_the_motion_along_the_path": 0.96, "atoms_around_the_adatom_A": "Cu 0.00 0.00 0.00; Nb -0.54 0.80 -2.26; Nb 0.55 -1.95 -1.76; Nb 0.43 2.68 -0.42; Nb 2.32 0.75 -2.10; Nb -2.24 -1.86 -1.69; Nb -2.33 2.59 -0.45; Nb -3.35 0.76 -2.19"}}, "clean_surface": {"work_function_eV": {"PBEsol": 4.31, "r²SCAN+rVV10": 4.35, "RPBE": 4.05}, "largest_Hirshfeld_moment_of_an_atom_muB": {"PBEsol": 0.0, "r²SCAN+rVV10": 0.54, "RPBE": 0.13}}, "free_atom": {"moment_muB": {"PBEsol": 1.0, "r²SCAN+rVV10": 1.0, "RPBE": 1.0}}, "notes_on_the_results": {"doubts": ["For the terrace site, site at the brink and saddle along the step's foot, the program warned in r²SCAN+rVV10 that it couldn't confirm the electronic state as the lowest.", "The clean slab is magnetic in r²SCAN+rVV10 (up to 0.54 μB on an atom) and RPBE (up to 0.13 μB on an atom), but not in PBEsol. That magnetism may be an error of the functional, which its values then carry."]}, "run_times": ["r²SCAN+rVV10 relaxation of a bulk metal in the DFT code (1 atoms): 10 s on 8 vCPUs (AMD EPYC).", "r²SCAN+rVV10 relaxation of a clean slab (80 atoms): 3,319 s on 16 vCPUs (AMD EPYC).", "PBEsol relaxation of a bulk metal in the DFT code (1 atoms): 8 s on 8 vCPUs (AMD EPYC).", "PBEsol relaxation of a clean slab, 2 runs (80 atoms): 284 to 636 s each on 16 vCPUs (AMD EPYC).", "search for sites and paths on the learned potential PET-MAD-S v1.6.0 (81 atoms): 231 s on 8 vCPUs (AMD EPYC).", "PBEsol single points that steer the search in the DFT code, 5 runs (81 atoms): 45 to 184 s each on 16 vCPUs (AMD EPYC).", "search for sites and paths on the learned potential PET-MAD-S v1.6.0, corrected to the DFT points so far, 4 runs (81 atoms): 138 to 883 s each on 8 vCPUs (AMD EPYC).", "PBEsol points that settle a minimum, and its search for lower states, in the DFT code, 3 runs (81 atoms): 540 to 716 s each on 16 vCPUs (AMD EPYC).", "PBEsol points that settle a saddle, and its search for lower states, in the DFT code, 4 runs (81 atoms): 594 to 753 s each on 16 vCPUs (AMD EPYC).", "PBEsol single point of a clean slab, with the search for lower states, in the DFT code (80 atoms): 527 s on 16 vCPUs (AMD EPYC).", "PBEsol states of a free atom in the DFT code (1 atoms): 11 s on 8 vCPUs (AMD EPYC).", "PBEsol single points for the adatom's vibrations in the DFT code, 6 runs (81 atoms): 177 to 240 s each on 16 vCPUs (AMD EPYC).", "r²SCAN+rVV10 single point of a clean slab, with the search for lower states, in the DFT code (80 atoms): 2,177 s on 16 vCPUs (AMD EPYC).", "r²SCAN+rVV10 states of a free atom in the DFT code (1 atoms): 31 s on 8 vCPUs (AMD EPYC).", "r²SCAN+rVV10 points that settle a minimum, and its search for lower states, in the DFT code, 3 runs (81 atoms): 1,718 to 3,251 s each on 16 vCPUs (AMD EPYC).", "r²SCAN+rVV10 points that settle a saddle, and its search for lower states, in the DFT code, 4 runs (81 atoms): 1,567 to 3,810 s each on 16 vCPUs (AMD EPYC).", "RPBE relaxation of a bulk metal in the DFT code (1 atoms): 8 s on 8 vCPUs (AMD EPYC).", "RPBE relaxation of a clean slab, 2 runs (80 atoms): 337 to 969 s each on 16 vCPUs (AMD EPYC).", "RPBE single point of a clean slab, with the search for lower states, in the DFT code (80 atoms): 1,396 s on 16 vCPUs (AMD EPYC).", "RPBE states of a free atom in the DFT code (1 atoms): 11 s on 8 vCPUs (AMD EPYC).", "RPBE points that settle a minimum, and its search for lower states, in the DFT code, 3 runs (81 atoms): 857 to 1,092 s each on 16 vCPUs (AMD EPYC).", "RPBE points that settle a saddle, and its search for lower states, in the DFT code, 4 runs (81 atoms): 889 to 1,569 s each on 16 vCPUs (AMD EPYC)."]}